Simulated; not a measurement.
{"formula": "InV2O6", "space_group": "C2", "property": "band gap and magnetic moments under pressure", "method": {"name": "r²SCAN+U (U = 1 eV on V), from cells of slightly less and more volume with the shape and atoms relaxed, at 0 K", "program": "dft", "known_error": "In our tests of r²SCAN on nine mostly stiff crystals without moments, the gap's dE/d ln V was on average 1.0 eV from the measured one and its dE/dP 7 meV per GPa, though a soft crystal's error per GPa can be many times that, and those tests say nothing of a magnet's slopes."}, "notes": ["The remaining notes are on the crystal's structure and ground state.", "r²SCAN+U can choose the wrong magnetic order, or give one to a crystal that really has none.", "A U can give moments to a compound with one d electron that really has none, as it does the metal SrVO₃, and VO₂, whose ions really pair.", "With a U, an order of the d orbitals can distort a crystal far more than it really does."], "caution": "Some of these results are doubtful; see the notes after them.", "structure": {"cell": {"a": 4.894, "b": 8.614, "c": 4.609, "beta": 91.53}, "sites": [["In", "2a", 0, 0, 0], ["V", "2b", 0, 0.3445, 0.5], ["V", "2b", 0, 0.6643, 0.5], ["O", "4c", 0.1394, 0.4908, 0.2685], ["O", "4c", 0.1798, 0.1744, 0.2826], ["O", "4c", 0.1848, 0.8215, 0.2751]], "relaxed_in": "r²SCAN+U (U = 1 eV on V)", "starting_structure": "a calculated one from the Alexandria database"}, "values": {"gap_slope_with_pressure_meV_per_GPa": -8.6, "gap_slope_with_log_volume_eV": 1.46, "least_direct_gap_slope_with_log_volume_eV": 1.25, "log_moment_slope_with_log_volume": 0.26, "hydrostatic_bulk_modulus_GPa": 170}, "ground_state": {"method": "r²SCAN+U", "program": "dft", "energy_above_hull_meV_per_atom": 57, "band_gap_eV": 0.67, "magnetic_order": "ferromagnetic"}, "notes_on_the_results": {"notes": ["With 2% less and more volume (steps of 0.02 in ln V), and the shape and atoms relaxed, in the same magnetic order, the pressure changes by +3.62 and −3.18 GPa, which is a bulk modulus of 170 GPa. Each 1% of volume changes a by 0.21%, b by 0.30% and c by 0.50%, and the angles too.", "The r²SCAN+U gap changes by −30 meV when squeezed and by +28 meV when stretched, so dE/d ln V is 1.46 eV and dE/dP is −8.6 meV per GPa.", "The least direct gap changes by −26 meV when squeezed and by +24 meV when stretched, so its dE/d ln V is 1.25 eV and its dE/dP is −7.3 meV per GPa.", "The integral of the spin density's size, which is 0.14 μB per atom, changes by −0.51% when squeezed and by +0.53% when stretched, so d ln m/d ln V is 0.26. The net moment doesn't change.", "A small strain leads to a lower energy, so the structure may be unstable, and these results are for it with its symmetry kept.", "The remaining notes are on the crystal's structure and ground state.", "The crystal's relaxation began in space group P-31m with 9 atoms in the primitive cell, and didn't keep that symmetry."]}, "run_times": {"this_property": ["r²SCAN+U relaxation in a fixed cell, 7 runs (9 atoms, 448 k-points, spin-polarised): from 24 s (1 step) to 64 s (7 steps) on 16 vCPUs, summing to 5.6 min.", "r²SCAN+U single point with band energies, 3 runs (9 atoms, 448 k-points, bands at 84 k-points, spin-polarised): 14 to 17 s each on 16 vCPUs (AMD EPYC), summing to 45 s.", "Together these used 1.7 vCPU-hours."]}}